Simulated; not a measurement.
{"formula": "AlSCl", "space_group": "C2/m", "property": "spin–orbit splittings at the band edges", "method": {"name": "r²SCAN with spin–orbit coupling", "program": "dft", "known_error": "In our tests on 11 semiconductors with no atom heavier than tellurium, r²SCAN's split-off energies were typically 5% under the measured ones (in Carrier and Wei, arXiv:cond-mat/0403409), while its gaps are usually too narrow, and its spin splittings have had only one test against measurement (Sakano et al., arXiv:1205.3005)."}, "notes": ["The bands, and so the gap, were made self-consistent with spin–orbit coupling, with no atom moved.", "The crystal has an inversion, which with time reversal keeps every level twofold, so no band's spins are split.", "Coordinates of k are in the reciprocal axes of the conventional cell.", "The remaining notes are on the crystal's structure and ground state.", "The gap in r²SCAN+rVV10 is typically 20 to 30% too narrow, by our tests."], "structure": {"cell": {"a": 13.65, "b": 3.652, "c": 6.458, "beta": 118.11}, "sites": [["Al", "4i", 0.173, 0, 0.0444], ["S", "4i", 0.3645, 0, 0.1934], ["Cl", "4i", 0.1165, 0, 0.2957]], "relaxed_in": "r²SCAN+rVV10", "starting_structure": "a calculated one from the Open Quantum Materials Database"}, "values": {"r²SCAN_gap_without_the_coupling_eV": 4.33, "r²SCAN_gap_with_the_coupling_eV": 4.33, "valence_top_at": "near k = (0, 0.13, 0)", "conduction_bottom_at": "zone-boundary point k = (1, 0, 0)", "valence_spin_splitting_meV": 0, "valence_spin_splitting_coefficient_α_eV_Å": 0, "conduction_spin_splitting_meV": 0, "conduction_spin_splitting_coefficient_α_eV_Å": 0}, "ground_state": {"method": "r²SCAN+rVV10", "program": "dft", "energy_above_hull_meV_per_atom": 20, "magnetic_order": "none"}, "notes_on_the_results": {"notes": ["Without the coupling, neither edge is a threefold level that lies clear of the other bands, so no split-off energy is given."]}, "run_times": {"this_property": ["r²SCAN single point, 2 runs (6 atoms): 6 s (64 k-points) and 9 s (288 k-points) on 4 vCPUs (Intel Xeon).", "r²SCAN single point with band energies, 2 runs (6 atoms, 64 k-points): 4 s (bands at 19 k-points) and 11 s (bands at 113 k-points) on 4 vCPUs (Intel Xeon).", "r²SCAN+SOC single point with band energies (6 atoms, 64 k-points, with a search for the band edges over many further k-points): 5 s on 16 vCPUs (AMD EPYC).", "Together these used 3.3 vCPU-minutes."]}}